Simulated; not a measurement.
{"formula": "CaCu2S2", "space_group": "P-3m1", "property": "point defect", "of": {"defect": "Mg on Cu's site"}, "method": {"name": "r²SCAN supercell at one k-point, searched from several starting structures in PBEsol, corrected for its size, and set against HSE06's band edges", "program": "VASP 6.6.1, with our DFT code for the band edges and the permittivity, and pydefect 0.10.1 for the correction", "known_error": "Twenty donors' levels were 0.15 eV from measured ones on average, but the seven deeper than 0.1 eV were 0.4 off and the worst 1.4; formation energies were 0.5 eV off for Schottky and Frenkel pairs, nearly all in halides, and a like calculation of neutral oxygen vacancies was 0.8 eV off."}, "notes": ["Charges from +1 to −1 were calculated, in a supercell of 60 atoms whose images lie 10.1 Å apart. There, at one mean-value k-point, away from Γ, VASP relaxed ten defect structures with PBEsol, and then, with r²SCAN, the best at each charge that the defect held. A relaxation stops, often at its first step in the second functional, once it is predicted to gain under 4 meV more in the first or 8 meV in the second, and that gain is counted. One that runs out of steps may have up to 50 meV left. The size correction (after Kumagai and Oba) uses a static permittivity of 12.3 to 13.0 by axis.", "The remaining notes are on the crystal's structure and ground state.", "r²SCAN puts Cu's and Ag's filled d levels too high, so such a compound's gap is typically 0.6 to 1.1 eV too narrow, and can close."], "caution": "Some of these results are doubtful; see the notes after them.", "structure": {"cell": {"a": 3.894, "c": 6.506}, "sites": [["Ca", "1a", 0, 0, 0], ["Cu", "2d", "1/3", "2/3", 0.3744], ["S", "2d", "1/3", "2/3", 0.7412]], "relaxed_in": "r²SCAN", "starting_structure": "a measured one from the Crystallography Open Database"}, "values": {"host_band_gap_eV": 2.42, "stable_charges": [1, 0], "transition_levels": [{"charges": "+1/0", "above_valence_band_eV": 2.4, "below_conduction_band_eV": 0.02, "kind": "shallow donor"}], "formation_energy_with_fermi_level_at_valence_band_top_eV": {"+1": 0.35, "0": 2.75}, "formation_energy_with_fermi_level_in_mid_gap_eV": 1.56, "growth_for_these_energies": {"favours_the_defect": "most", "chemical_potentials_from_elements_at_0_K_eV": {"Mg": -2.69, "Cu": 0.0}, "in_equilibrium_with": ["the phases into which the crystal would decompose, in its place", "elemental Cu", "solid Cu₃S₂ (structure by analogy)", "solid MgS from the Materials Project"]}}, "ground_state": {"method": "r²SCAN", "program": "our DFT code", "energy_above_hull_meV_per_atom": 17, "magnetic_order": "none"}, "notes_on_the_results": {"notes": ["Aligned by the mean electrostatic potential, HSE06's valence-band top lies 0.69 eV below r²SCAN's, and its conduction-band bottom 0.10 eV above r²SCAN's, whose gap is 1.63 eV with the supercell's settings. Unless it is said below, a deep level stays put while those edges move, so its depth changes by that edge's shift.", "The level (+1/0) is shallow: no deeper state of its electron was found by a search that began in PBEsol, and a hydrogen-like model with a calculated band mass of 0.23 free-electron masses binds it by roughly 0.02 eV.", "At a charge of +1, it has 4 S at 2.36 to 2.41 Å and 3 Cu at 2.87 Å, where Cu had 4 S at 2.37 Å and 3 Cu at 2.78 Å.", "These energies put the crystal 17 meV per atom above its competing phases of other formulas, which is within the functional's error, so it is taken as level with them, which narrows the chemical potentials' range or fixes them.", "At a charge of −1 the extra electrons spread widely from each of the search's usual starting structures that settled in PBEsol, whose conduction band lies too low. So four distorted starting structures were relaxed again at a k-point where that band lies 0.19 eV higher. None gave a settled structure with those electrons localised in the gap. A DX centre isn't ruled out.", "Only the nearest neighbours are listed, so longer bonds may be left out. HSE06 often makes so wide a gap too narrow, by a few tenths of an eV or, in the widest, by over 2 eV, so levels may lie further from one edge or both than is given, and one just inside the true gap may be missed. The edges' error also passes into the formation energies of charged states, and of those with a shallow or localised carrier.", "The remaining notes are on the crystal's structure and ground state.", "Only estimates put some other structures of this formula higher, so one may still be lower. They rest partly on a stored DFT result in our DFT code's r²SCAN+rVV10, shifted by a fit to the scale of our DFT code's r²SCAN, and partly on a structure that a learned potential relaxed, and DFT didn't."]}, "run_times": {"this_property": ["Our DFT code, r²SCAN single point (5 atoms, 144 k-points): 5 s on 4 vCPUs (AMD EPYC).", "Our DFT code, HSE06 single point with band energies (5 atoms, 144 k-points, bands at 2 k-points): 21 s on 16 vCPUs (AMD EPYC).", "Our DFT code, r²SCAN single point with band energies (5 atoms, 243 k-points, bands at 4 k-points): 5 s on 4 vCPUs (AMD EPYC).", "Our DFT code, r²SCAN DFPT Γ-point phonons, permittivity and Born charges with their ground state (5 atoms, 196 k-points, further k-points of its own for the field's response): 46 s on 4 vCPUs (AMD EPYC).", "pydefect, finite-size charge corrections, 13 runs: 2 to 3 s each on 4 vCPUs (AMD EPYC), summing to 36 s.", "Its runs, timed or not, include those on the perfect crystal, and any on an element, but not those behind its hull of competing phases."]}}